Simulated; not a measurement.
{"formula": "Ba3Ga2O6", "space_group": "I4/mmm", "property": "spin–orbit splittings at the band edges", "method": {"name": "r²SCAN with spin–orbit coupling", "program": "dft", "known_error": "In our tests on 11 semiconductors with no atom heavier than tellurium, r²SCAN's split-off energies were typically 5% under the measured ones (in Carrier and Wei, arXiv:cond-mat/0403409), while its gaps are usually too narrow, and its spin splittings have had only one test against measurement (Sakano et al., arXiv:1205.3005)."}, "notes": ["The bands, and so the gap, were made self-consistent with spin–orbit coupling, with no atom moved.", "The crystal has an inversion, which with time reversal keeps every level twofold, so no band's spins are split.", "Coordinates of k are in the reciprocal axes of the conventional cell.", "The remaining notes are on the crystal's structure and ground state.", "The gap in r²SCAN is typically 20 to 30% too narrow, by our tests."], "structure": {"cell": {"a": 3.962, "c": 21.65}, "sites": [["Ba", "2a", 0, 0, 0], ["Ba", "4e", 0, 0, 0.182], ["Ga", "4e", 0, 0, 0.3947], ["O", "4e", 0, 0, 0.3084], ["O", "8g", 0, 0.5, 0.0873]], "relaxed_in": "r²SCAN", "starting_structure": "a calculated one from the Open Quantum Materials Database"}, "values": {"r²SCAN_gap_without_the_coupling_eV": 1.38, "r²SCAN_gap_with_the_coupling_eV": 1.38, "valence_top_at": "near k = (0.5, 0.5, 0.42)", "conduction_bottom_at": "Γ", "valence_spin_splitting_meV": 0, "valence_spin_splitting_coefficient_α_eV_Å": 0, "conduction_spin_splitting_meV": 0, "conduction_spin_splitting_coefficient_α_eV_Å": 0}, "ground_state": {"method": "r²SCAN", "program": "dft", "energy_above_hull_meV_per_atom": 80, "magnetic_order": "none"}, "notes_on_the_results": {"notes": ["Without the coupling, neither edge is a threefold level that lies clear of the other bands, so no split-off energy is given."]}, "run_times": {"this_property": ["r²SCAN+SOC single point with band energies (11 atoms, 64 k-points, with a search for the band edges over many further k-points): 20 s on 16 vCPUs (AMD EPYC)."]}}